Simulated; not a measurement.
{"material": "BaZr₀.₅Ti₀.₅O₃/Ba₀.₅Pb₀.₅HfO₃ on PrScO₃(001)", "family": "junctions of perovskite oxides", "design": {"substrate": "PrScO3", "face": "001", "first": "BaZr0.5Ti0.5O3", "second": "Ba0.5Pb0.5HfO3"}, "junction": "BaZr₀.₅Ti₀.₅O₃/Ba₀.₅Pb₀.₅HfO₃ on PrScO₃(001)", "structure": "perovskite", "substrate": "PrScO₃", "face": "(001)", "method": {"program": "dft", "version": "0.2.0 for most permittivities and relaxations of superlattices", "settings": "PAW at 520 eV. Each layer is relaxed in r²SCAN as a strained bulk crystal. Its band edges are those of a dielectric-dependent hybrid, which is PBE0 with its share of exact exchange set once to the inverse of the layer's electronic permittivity in r²SCAN. r²SCAN adds the shifts from a finer k-mesh and from spin–orbit coupling. The potentials at the atoms of an r²SCAN superlattice line up the two layers, whose middles are held while the interfaces relax, and the barriers are the mean of its two interfaces'."}, "check_against_measurements": {"summary": "The barrier for holes was compared with five measured junctions (Schafranek et al., 2011; Treske et al., 2015; Baniecki et al., 2017; Kim et al., 2019; Hoffmann et al., 2026), which are too few for a verdict. Two of the five are photoemission values that their authors think 0.3 and 0.4 eV too small, and two more junctions were left out since laboratories disagree. Its mean error was 0.58 eV in a value, more than the measured values' mean size of 0.34 eV, and 0.43 eV in a change between two junctions, which beats predicting no change (0.73 eV) only through one of the five. Two barriers calculated as 1.1 eV were measured as 0.16 and 0.30 eV, and one calculated as −0.54 eV as 0.15 eV. HSE06, which hadn't been chosen beforehand, did better on the same five, with 0.37 eV in a value and 0.16 eV in a change. The barrier for electrons did worse than predicting no change, with a mean error of 1.2 eV on six junctions, whose values were derived from valence offsets and gaps, or from tunnelling fits that their authors call underestimates (Kim et al., 2017 and 2019; Cho et al., 2021). Alloys and the gaps are unchecked.", "properties": {"barrier for holes": {"bar": "missed, with too few cases, an error in a change of 0.43 eV, against a bar of 0.35 and 0.73 for predicting no change, and an error in a value of 0.58 eV, against a bar of 0.17", "least_change_taken_as_resolved": "0.75 eV"}}, "failed": {"barrier for electrons": "an error in a change of 0.83 eV, against a bar of 0.13 and 0.27 for predicting no change"}}, "warnings": "An alloy is one small ordered cell, the interfaces are undoped, and the atoms don't vibrate. Whether a layer could be grown, or would relax its strain, separate or take another structure, is untested. Each bulk layer keeps a centre of inversion, so a ferroelectric is calculated unpolarised. The superlattice's free planes can polarise. In five junctions with a titanate, barring their moves in the plane changed the r²SCAN line-up by up to 0.05 eV. Relaxed in the DFT code's r²SCAN, eleven alloys' lattice constants lay from 0.1% below to 0.8% above the interpolated ones, so an alloy's strains can be out by that much. Two B cations in equal amounts are in rock-salt order, whose gap may be far from a random alloy's. The layers share an AO plane at one interface and a BO₂ plane at the other, and the barriers are the mean of the two. Those planes leave no charge even where the cations' valences differ, so any electron gas is left out.", "definitions": "The barrier for electrons is the second layer's conduction edge less the first's, and that for holes is the first's valence edge less the second's. Of the four methods, the last is the result, and the only one that the check against measurements speaks of. The substrate only sets the lattice in the plane. Strain is positive under tension, against a lattice that in an alloy is interpolated linearly between calculated ones.", "barriers_from_the_first_layer_into_the_second_eV": {"r²SCAN": {"electrons": 1.396, "holes": -0.354}, "HSE06": {"electrons": 1.202, "holes": -0.62}, "dielectric-dependent hybrid": {"electrons": 1.226, "holes": -0.575}, "that hybrid with spin–orbit coupling": {"electrons": 0.436, "holes": -0.578}}, "calculated_alignment": "staggered (type II)", "layers": [{"material": "BaZr₀.₅Ti₀.₅O₃", "is_an_ordered_model_of_an_alloy": true, "strains_along_the_cell_vectors_in_the_plane_percent": [-1.55, -1.55], "principal_strains_in_the_plane_percent": [-1.55, -1.55], "strain_along_the_growth_percent": 0.85, "mean_bonds_A": {"Zr–O": 2.094, "Ti–O": 1.975}, "mean_B_O_B_angles_degrees": {"in the plane": 180.0, "across the plane": 180.0}, "electronic_permittivity_r2scan": 5.12, "share_of_exact_exchange": 0.195, "orbitals_of_the_edges_r2scan": {"valence": {"O 2p": 1.0}, "conduction": {"O 2p": 0.012, "Zr 4d": 0.322, "Ti 3d": 0.665}}, "gap_eV": {"r²SCAN": 2.814, "HSE06": 3.879, "dielectric-dependent hybrid": 4.118, "that hybrid with spin–orbit coupling": 4.104}, "structure_before_relaxing_A": {"symbols": ["O", "O", "O", "O", "O", "O", "O", "O", "O", "O", "O", "O", "Zr", "Ti", "Ti", "Zr", "Ba", "Ba", "Ba", "Ba"], "cell": [[5.708, 0.0, 0.0], [0.0, 5.708, 0.0], [0.0, 0.0, 8.276323]], "positions": [[1.2843, 1.5697, -0.206923], [4.1383, 1.2843, 0.206923], [1.5697, 4.4237, -0.206923], [4.4237, 4.1383, 0.206923], [0.285379, 0.0, 2.069081], [2.568621, 2.854, 2.069081], [1.2843, 1.5697, 4.345085], [4.1383, 1.2843, 3.931238], [1.5697, 4.4237, 4.345085], [4.4237, 4.1383, 3.931238], [-0.285379, 0.0, 6.207242], [3.139379, 2.854, 6.207242], [0.0, 0.0, 0.0], [2.854, 2.854, 0.0], [0.0, 0.0, 4.138162], [2.854, 2.854, 4.138162], [2.854, 0.0, 2.069081], [0.0, 2.854, 2.069081], [2.854, 0.0, 6.207242], [0.0, 2.854, 6.207242]]}, "structure_after_relaxing_A": {"symbols": ["O", "O", "O", "O", "O", "O", "O", "O", "O", "O", "O", "O", "Zr", "Ti", "Ti", "Zr", "Ba", "Ba", "Ba", "Ba"], "cell": [[5.708, 0.0, 0.0], [0.0, 5.708, 0.0], [-0.00133, 0.0, 8.268831]], "positions": [[1.469627, 1.47115, 8.268258], [4.236852, 1.470951, 0.000577], [1.469818, 4.237049, 8.268254], [4.237043, 4.23685, 0.000573], [0.000392, 8.9e-05, 2.122091], [2.852943, 2.854089, 2.012325], [1.382187, 1.383049, 4.134992], [4.324292, 1.38285, 4.133843], [1.382378, 4.32515, 4.134988], [4.324483, 4.324951, 4.133839], [5.706278, -8.9e-05, 6.14674], [2.853728, 2.853911, 6.256506], [-0.0, 0.0, -0.0], [2.854, 2.854, -0.0], [-0.000665, 0.0, 4.134416], [2.853335, 2.854, 4.134416], [2.853744, 4e-06, 2.067181], [-0.000409, 2.854004, 2.067234], [2.852926, -4e-06, 6.20165], [-0.00092, 2.853996, 6.201597]]}}, {"material": "Ba₀.₅Pb₀.₅HfO₃", "is_an_ordered_model_of_an_alloy": true, "strains_along_the_cell_vectors_in_the_plane_percent": [-2.61, -2.61], "principal_strains_in_the_plane_percent": [-2.61, -2.61], "strain_along_the_growth_percent": 2.34, "mean_bonds_A": {"Hf–O": 2.074}, "mean_B_O_B_angles_degrees": {"in the plane": 160.0, "across the plane": 174.7}, "electronic_permittivity_r2scan": 5.08, "share_of_exact_exchange": 0.197, "orbitals_of_the_edges_r2scan": {"valence": {"O 2p": 0.781, "Pb 6s": 0.212}, "conduction": {"O 2s": 0.113, "O 2p": 0.086, "Hf 5s": 0.007, "Hf 6s": 0.008, "Hf 5d": 0.035, "Ba 5s": 0.008, "Ba 6s": 0.05, "Pb 6p": 0.692}}, "gap_eV": {"r²SCAN": 3.856, "HSE06": 4.461, "dielectric-dependent hybrid": 4.769, "that hybrid with spin–orbit coupling": 3.961}, "structure_before_relaxing_A": {"symbols": ["O", "O", "O", "O", "O", "O", "O", "O", "O", "O", "O", "O", "Hf", "Hf", "Hf", "Hf", "Ba", "Pb", "Ba", "Pb"], "cell": [[5.708, 0.0, 0.0], [0.0, 5.708, 0.0], [0.0, 0.0, 8.420588]], "positions": [[1.2843, 1.5697, -0.210533], [4.1383, 1.2843, 0.210533], [1.5697, 4.4237, -0.210533], [4.4237, 4.1383, 0.210533], [0.285376, 0.0, 2.105147], [2.568624, 2.854, 2.105147], [1.5697, 1.2843, 4.420826], [4.4237, 1.5697, 3.999761], [1.2843, 4.1383, 4.420826], [4.1383, 4.4237, 3.999761], [-0.285376, 0.0, 6.315441], [3.139376, 2.854, 6.315441], [0.0, 0.0, 0.0], [2.854, 2.854, 0.0], [0.0, 0.0, 4.210294], [2.854, 2.854, 4.210294], [2.854, 0.0, 2.105147], [0.0, 2.854, 2.105147], [2.854, 0.0, 6.315441], [0.0, 2.854, 6.315441]]}, "structure_after_relaxing_A": {"symbols": ["O", "O", "O", "O", "O", "O", "O", "O", "O", "O", "O", "O", "Hf", "Hf", "Hf", "Hf", "Ba", "Pb", "Ba", "Pb"], "cell": [[5.708, 0.0, 0.0], [0.0, 5.708, 0.0], [0.0, -0.025158, 8.481683]], "positions": [[1.173607, 1.656457, 8.428452], [4.034869, 1.182226, 0.035994], [1.673131, 4.500617, 8.44569], [4.534393, 4.026385, 0.053232], [0.057035, -0.006289, 2.120421], [2.71591, 2.847711, 2.120421], [1.673131, 1.169647, 4.276835], [4.534393, 1.669036, 4.18761], [1.173607, 4.013806, 4.294073], [4.034869, 4.513195, 4.204848], [5.650965, -0.018868, 6.361263], [2.99209, 2.835132, 6.361263], [0.0, 0.0, -0.0], [2.854, 2.854, -0.0], [0.0, -0.012579, 4.240842], [2.854, 2.841421, 4.240842], [2.867117, -0.006289, 2.120421], [0.096591, 2.847711, 2.120421], [2.840883, -0.018868, 6.361263], [-0.096591, 2.835132, 6.361263]]}}], "superlattice": {"thicknesses_A": {"Ba₀.₅Pb₀.₅HfO₃": 23.3, "BaZr₀.₅Ti₀.₅O₃": 26.9}, "atoms_held": [1, 3, 6, 8, 11, 14, 17, 20, 23, 26, 29, 31, 34, 36, 39, 42, 45, 48, 51, 53, 56, 59, 63, 66, 70, 73, 76, 79, 82, 85, 89, 92, 95, 98, 102, 105, 108, 111, 115, 118], "structure_before_relaxing_A": {"symbols": ["O", "O", "O", "O", "O", "O", "O", "O", "O", "O", "O", "O", "O", "O", "O", "O", "O", "O", "O", "O", "O", "O", "O", "O", "O", "O", "O", "O", "O", "O", "O", "O", "O", "Hf", "Hf", "Hf", "Hf", "Hf", "Hf", "Hf", "Hf", "Hf", "Hf", "Hf", "Ba", "Ba", "Ba", "Pb", "Pb", "Pb", "Ba", "Ba", "Pb", "Pb", "Pb", "O", "O", "O", "O", "O", "O", "O", "O", "O", "O", "O", "O", "O", "O", "O", "O", "O", "O", "O", "O", "O", "O", "O", "O", "O", "O", "O", "O", "O", "O", "O", "O", "O", "O", "O", "O", "O", "O", "O", "Zr", "Zr", "Zr", "Ti", "Ti", "Ti", "Ti", "Ti", "Ti", "Ti", "Zr", "Zr", "Zr", "Ba", "Ba", "Ba", "Ba", "Ba", "Ba", "Ba", "Ba", "Ba", "Ba", "Ba", "Ba", "Ba"], "cell": [[5.708, 0.0, 0.0], [0.0, 5.708, 0.0], [-0.004322, -0.069184, 50.198329]], "positions": [[1.169285, 1.61243, 50.145098], [1.173607, 1.656457, 8.428452], [1.173607, 1.631299, 16.910135], [4.034869, 1.157068, 8.517677], [4.034869, 1.13191, 16.99936], [1.668808, 4.45659, 50.162336], [1.673131, 4.500617, 8.44569], [1.673131, 4.475459, 16.927373], [4.534393, 4.001227, 8.534915], [4.534393, 3.976069, 17.016598], [0.057035, 5.701711, 2.120421], [0.057035, 5.676553, 10.602104], [0.057035, 5.651395, 19.083787], [2.71591, 2.847711, 2.120421], [2.71591, 2.822553, 10.602104], [2.71591, 2.797395, 19.083787], [1.673131, 1.169647, 4.276835], [1.673131, 1.144489, 12.758518], [1.673131, 1.119331, 21.240201], [4.534393, 1.669036, 4.18761], [4.534393, 1.643878, 12.669293], [4.534393, 1.61872, 21.150976], [1.173607, 4.013806, 4.294073], [1.173607, 3.988648, 12.775756], [1.173607, 3.96349, 21.257439], [4.034869, 4.513195, 4.204848], [4.034869, 4.488037, 12.686531], [4.034869, 4.462879, 21.168214], [5.650965, 5.689132, 6.361263], [5.650965, 5.663974, 14.842946], [2.99209, 2.835132, 6.361263], [2.99209, 2.809974, 14.842946], [2.99209, 2.784816, 23.324629], [0.0, -0.0, -0.0], [0.0, 5.682842, 8.481683], [0.0, 5.657684, 16.963366], [2.854, 2.828842, 8.481683], [2.854, 2.803684, 16.963366], [0.0, 5.695421, 4.240842], [0.0, 5.670263, 12.722525], [0.0, 5.645105, 21.204208], [2.854, 2.841421, 4.240842], [2.854, 2.816263, 12.722525], [2.854, 2.791105, 21.204208], [2.867117, 5.701711, 2.120421], [2.867117, 5.676553, 10.602104], [2.867117, 5.651395, 19.083787], [0.096591, 2.847711, 2.120421], [0.096591, 2.822553, 10.602104], [0.096591, 2.797395, 19.083787], [2.840883, 5.689132, 6.361263], [2.840883, 5.663974, 14.842946], [5.611409, 2.835132, 6.361263], [5.611409, 2.809974, 14.842946], [5.611409, 2.784816, 23.324629], [1.470624, 1.401966, 25.391263], [1.469294, 1.401966, 33.660094], [1.467964, 1.401966, 41.928925], [4.236519, 1.401767, 25.392413], [4.235189, 1.401767, 33.661244], [4.233859, 1.401766, 41.930075], [4.236852, 1.470951, 0.000577], [1.470815, 4.167864, 25.391259], [1.469485, 4.167864, 33.66009], [1.468155, 4.167864, 41.928921], [4.23671, 4.167665, 25.392409], [4.23538, 4.167665, 33.66124], [4.23405, 4.167665, 41.930071], [4.237043, 4.23685, 0.000573], [5.9e-05, 5.638905, 27.513927], [-0.001271, 5.638905, 35.782758], [-0.002601, 5.638905, 44.051589], [2.85261, 2.784904, 27.404161], [2.85128, 2.784904, 35.672992], [2.84995, 2.784904, 43.941823], [1.381854, 1.313864, 29.526828], [1.380524, 1.313864, 37.795659], [1.379194, 1.313864, 46.06449], [4.323959, 1.313666, 29.525679], [4.322629, 1.313666, 37.79451], [4.321299, 1.313666, 46.063341], [1.382045, 4.255965, 29.526824], [1.380715, 4.255965, 37.795655], [1.379385, 4.255965, 46.064486], [4.32415, 4.255766, 29.525675], [4.32282, 4.255766, 37.794506], [4.32149, 4.255766, 46.063337], [-0.000725, 5.638727, 23.269745], [-0.002055, 5.638727, 31.538576], [-0.003385, 5.638727, 39.807407], [5.703285, 5.638727, 48.076238], [2.853395, 2.784726, 31.648342], [2.852065, 2.784726, 39.917173], [2.850735, 2.784726, 48.186004], [-0.000333, 5.638816, 25.391836], [-0.001663, 5.638816, 33.660667], [-0.002993, 5.638816, 41.929498], [2.853667, 2.784815, 25.391836], [2.852337, 2.784815, 33.660667], [2.851007, 2.784815, 41.929498], [2.854, 2.854, -0.0], [-0.000998, 5.638816, 29.526252], [-0.002328, 5.638816, 37.795083], [-0.003658, 5.638816, 46.063914], [2.853002, 2.784816, 29.526252], [2.851672, 2.784816, 37.795083], [2.850342, 2.784816, 46.063914], [2.853411, 5.63882, 27.459017], [2.852081, 5.63882, 35.727848], [2.850751, 5.63882, 43.996679], [-0.000742, 2.78482, 27.45907], [-0.002072, 2.78482, 35.727901], [-0.003402, 2.78482, 43.996732], [2.853923, 5.638812, 23.324655], [2.852593, 5.638812, 31.593486], [2.851263, 5.638812, 39.862317], [2.849933, 5.638812, 48.131148], [-0.001253, 2.784812, 31.593433], [-0.002583, 2.784812, 39.862264], [-0.003913, 2.784812, 48.131095]]}, "structure_after_relaxing_A": {"symbols": ["O", "O", "O", "O", "O", "O", "O", "O", "O", "O", "O", "O", "O", "O", "O", "O", "O", "O", "O", "O", "O", "O", "O", "O", "O", "O", "O", "O", "O", "O", "O", "O", "O", "Hf", "Hf", "Hf", "Hf", "Hf", "Hf", "Hf", "Hf", "Hf", "Hf", "Hf", "Ba", "Ba", "Ba", "Pb", "Pb", "Pb", "Ba", "Ba", "Pb", "Pb", "Pb", "O", "O", "O", "O", "O", "O", "O", "O", "O", "O", "O", "O", "O", "O", "O", "O", "O", "O", "O", "O", "O", "O", "O", "O", "O", "O", "O", "O", "O", "O", "O", "O", "O", "O", "O", "O", "O", "O", "O", "Zr", "Zr", "Zr", "Ti", "Ti", "Ti", "Ti", "Ti", "Ti", "Ti", "Zr", "Zr", "Zr", "Ba", "Ba", "Ba", "Ba", "Ba", "Ba", "Ba", "Ba", "Ba", "Ba", "Ba", "Ba", "Ba"], "cell": [[5.708, 0.0, 0.0], [0.0, 5.708, 0.0], [-0.004322, -0.069184, 50.198329]], "positions": [[1.433262, 1.379649, 50.208145], [1.173607, 1.656457, 8.428452], [1.192558, 1.611899, 16.913125], [4.034869, 1.157068, 8.517677], [4.043439, 1.136334, 16.972811], [1.425011, 4.146045, 50.215236], [1.673131, 4.500617, 8.44569], [1.674802, 4.473284, 16.965775], [4.534393, 4.001227, 8.534915], [4.538986, 3.972162, 16.978079], [0.020963, 5.572801, 2.113097], [0.057035, 5.676553, 10.602104], [-0.019189, 5.782087, 19.079778], [2.706801, 2.859105, 2.069131], [2.71591, 2.822553, 10.602104], [2.981305, 2.776559, 19.092833], [1.655287, 1.155114, 4.221593], [1.673131, 1.144489, 12.758518], [1.695694, 1.130462, 21.210093], [4.48696, 1.613503, 4.2197], [4.534393, 1.643878, 12.669293], [4.573944, 1.671827, 21.21833], [1.133918, 3.965449, 4.213666], [1.173607, 3.988648, 12.775756], [1.224551, 4.026681, 21.195903], [4.009705, 4.5077, 4.210137], [4.034869, 4.488037, 12.686531], [4.052259, 4.480163, 21.210983], [5.706302, 5.562507, 6.350435], [5.650965, 5.663974, 14.842946], [2.761218, 2.855246, 6.341059], [2.99209, 2.809974, 14.842946], [2.99943, 2.775105, 23.351344], [0.000277, 0.00794, 0.02434], [0.0, 5.682842, 8.481683], [-0.007391, 5.65019, 16.953256], [2.854, 2.828842, 8.481683], [2.83778, 2.799515, 16.964486], [-0.004125, 5.700077, 4.230612], [-0.0, 5.670263, 12.722525], [0.00146, 5.642636, 21.187899], [2.881466, 2.837086, 4.209825], [2.854, 2.816263, 12.722525], [2.824526, 2.798956, 21.223132], [2.877358, 5.72111, 2.053148], [2.867117, 5.676553, 10.602104], [2.836527, 5.637133, 19.089198], [0.224643, 2.972145, 2.078067], [0.096591, 2.822553, 10.602104], [-0.15297, 2.690404, 19.085183], [2.86805, 5.708771, 6.344629], [2.840883, 5.663974, 14.842946], [5.837887, 2.944797, 6.343157], [5.611409, 2.809974, 14.842946], [5.481515, 2.656208, 23.336544], [1.511284, 1.412811, 25.413614], [1.469294, 1.401966, 33.660094], [1.465663, 1.399432, 41.936466], [4.277775, 1.430504, 25.402136], [4.235189, 1.401767, 33.661244], [4.230675, 1.399409, 41.938852], [4.194992, 1.432969, 0.037115], [1.521348, 4.199144, 25.385052], [1.469485, 4.167864, 33.66009], [1.46559, 4.164504, 41.937147], [4.26412, 4.184577, 25.412527], [4.23538, 4.167665, 33.66124], [4.230686, 4.164563, 41.939155], [4.205981, 4.226271, 0.011015], [0.018005, 5.64685, 27.518427], [-0.001271, 5.638905, 35.782758], [-0.00728, 5.633051, 44.065877], [2.862573, 2.795379, 27.401234], [2.85128, 2.784904, 35.672992], [2.843414, 2.779343, 43.959794], [1.389958, 1.319236, 29.530529], [1.380524, 1.313864, 37.795659], [1.370411, 1.304831, 46.089132], [4.331481, 1.319684, 29.523162], [4.322629, 1.313666, 37.79451], [4.312771, 1.304474, 46.084292], [1.390492, 4.261638, 29.528859], [1.380715, 4.255965, 37.795655], [1.370263, 4.247616, 46.091108], [4.331391, 4.260835, 29.525691], [4.32282, 4.255766, 37.794506], [4.312907, 4.248189, 46.082404], [-0.019744, 5.780964, 23.297092], [0.001495, 5.641911, 31.539814], [-0.003385, 5.638727, 39.807407], [5.683328, 5.627103, 48.11208], [2.857259, 2.787157, 31.647648], [2.852065, 2.784726, 39.917173], [2.842353, 2.770763, 48.216292], [-0.003757, 5.622142, 25.395332], [-0.001663, 5.638816, 33.660667], [-0.005655, 5.636264, 41.939169], [2.825553, 2.781004, 25.399293], [2.852337, 2.784815, 33.660667], [2.8481, 2.782152, 41.936756], [2.880815, 2.851381, 0.02478], [0.006466, 5.64214, 29.525943], [-0.002328, 5.638816, 37.795083], [-0.012817, 5.632224, 46.090223], [2.858078, 2.788952, 29.528157], [2.851672, 2.784816, 37.795083], [2.843958, 2.777561, 46.084543], [2.864106, 5.643308, 27.46765], [2.852081, 5.63882, 35.727848], [2.845498, 5.633197, 44.011769], [-0.000847, 2.784906, 27.451672], [-0.002072, 2.78482, 35.727901], [-0.008896, 2.780178, 44.013335], [2.828788, 5.623088, 23.367508], [2.855682, 5.64135, 31.594631], [2.851263, 5.638812, 39.862317], [2.83733, 5.63085, 48.153201], [0.002146, 2.786498, 31.593084], [-0.002583, 2.784812, 39.862264], [-0.004262, 2.779969, 48.169205]]}}, "run_times": ["r²SCAN relaxation of a strained layer in the DFT code, 4 runs (20 atoms): 39 to 88 s each on 16 vCPUs (AMD EPYC, Intel Xeon).", "r²SCAN bands and permittivity of a strained layer in the DFT code, 2 runs (20 atoms): 101 to 226 s each on 16 vCPUs (Intel Xeon).", "r²SCAN, HSE06, dielectric-dependent hybrid and spin–orbit levels of a strained layer in the DFT code, 2 runs (20 atoms): 171 to 276 s each on 16 vCPUs (AMD EPYC, Intel Xeon).", "r²SCAN relaxation of the superlattice (120 atoms): 469 s on 16 vCPUs (Intel Xeon)."]}